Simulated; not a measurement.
{"formula": "TbAl", "space_group": "Pbcm", "property": "phonon spectrum", "method": {"name": "harmonic phonons by finite displacements in r²SCAN", "program": "Our DFT code for the forces and phonopy 4.13 for the interpolation, with our own scripts for the force constants and sums", "known_error": "In our tests on crystals that r²SCAN makes metals without moments, the entropy at 298 K was typically 2% from the measured one and at worst 13% too low (13 crystals), the highest optical frequency at Γ, without any longitudinal shift, typically 4% and at worst 14% (14), and the zone's boundary wasn't tested."}, "notes": ["The force constants are from frozen waves at 8 distinct wavevectors, on a superlattice that is at least 11 Å across.", "The electrons are smeared by 0.15 eV, which weakens any anomaly that comes from the Fermi surface.", "The sums over the modes are given whether or not the crystal survives to each temperature, and leave out anharmonicity, thermal expansion and the electrons' part.", "The sums also lack the part of the 4f electrons that are held in the core.", "The k-points can move a metal's low modes far: in our tests a denser mesh raised one by half in one metal, and made a large imaginary one real in another.", "An instability that the Fermi surface causes between the calculated wavevectors could be missed, as could a weak one to a uniform strain.", "The Debye temperature is that of a Debye spectrum with the same mean frequency, and can lie far from the usual one, which rests on the sound waves.", "The dispersion's lines are in the reciprocal axes of the conventional cell, and run from Γ up to the wave that doubles the primitive cell. A point with * is interpolated, which is least sure for the lowest branches, and can make a real mode imaginary.", "Wavevectors q are in the reciprocal axes of the conventional cell.", "Our tests of these vibrations against measurement had no crystal with a partly filled 4f shell in the core.", "The remaining notes are on the crystal's structure and ground state.", "Tb is calculated as trivalent, with its 4f electrons held in the core, so their moment and levels are left out. Its PAW file is pslibrary's, regenerated with an added f projector that was set by agreement with VASP."], "caution": "The crystal's structure or ground state is in some doubt; see the notes after the results.", "values": {"has_imaginary_modes": false, "highest_frequency_cm-1": 342, "optical_frequencies_at_gamma_cm-1": [49, 64, 66, 69, 70, 76, 77, 81, 86, 86, 86, 87, 94, 96, 100, 100, 101, 105, 106, 110, 118, 162, 166, 189, 191, 191, 192, 192, 193, 194, 194, 240, 244, 254, 255, 260, 260, 261, 261, 264, 266, 305, 315, 335, 342], "frequencies_at_zone_boundary_cm-1": {"q = (0, 1/2, 0)": [35, 35, 40, 40, 59, 59, 69, 69, 70, 70, 85, 85, 88, 88, 89, 89, 98, 98, 103, 103, 106, 106, 107, 107, 164, 164, 191, 191, 191, 191, 192, 192, 194, 194, 242, 242, 254, 254, 260, 260, 260, 260, 266, 266, 309, 309, 340, 340], "q = (1/2, 0, 0)": [45, 61, 62, 64, 67, 67, 69, 72, 81, 81, 85, 85, 88, 90, 93, 94, 96, 101, 104, 106, 112, 114, 116, 121, 160, 163, 184, 187, 189, 192, 192, 192, 193, 195, 240, 244, 248, 253, 257, 258, 260, 261, 261, 262, 303, 310, 335, 339], "q = (1/2, 1/2, 0)": [54, 54, 61, 61, 68, 68, 71, 71, 81, 81, 84, 84, 91, 91, 91, 91, 102, 102, 105, 105, 109, 109, 120, 120, 161, 161, 187, 187, 190, 190, 194, 194, 194, 194, 242, 242, 250, 250, 257, 257, 260, 260, 262, 262, 305, 305, 337, 337], "q = (0, 0, 1/2)": [59, 59, 61, 61, 66, 66, 68, 68, 83, 83, 86, 86, 87, 87, 95, 95, 98, 98, 105, 105, 106, 106, 115, 115, 189, 189, 194, 194, 196, 196, 197, 197, 220, 220, 221, 221, 254, 254, 254, 254, 262, 262, 267, 267, 320, 320, 320, 320], "q = (1/2, 0, 1/2)": [62, 62, 65, 65, 73, 73, 81, 81, 82, 82, 85, 85, 93, 93, 94, 94, 100, 100, 100, 100, 114, 114, 119, 119, 191, 191, 191, 191, 195, 195, 196, 196, 217, 217, 224, 224, 248, 248, 250, 250, 265, 265, 267, 267, 319, 319, 319, 319], "q = (0, 1/2, 1/2)": [63, 63, 63, 63, 69, 69, 69, 69, 81, 81, 81, 81, 90, 90, 90, 90, 102, 102, 102, 102, 110, 110, 110, 110, 192, 192, 192, 192, 197, 197, 197, 197, 221, 221, 221, 221, 254, 254, 254, 254, 264, 264, 264, 264, 320, 320, 320, 320], "q = (1/2, 1/2, 1/2)": [64, 64, 64, 64, 76, 76, 76, 76, 82, 82, 82, 82, 95, 95, 95, 95, 99, 99, 99, 99, 116, 116, 116, 116, 191, 191, 191, 191, 196, 196, 196, 196, 221, 221, 221, 221, 249, 249, 249, 249, 266, 266, 266, 266, 319, 319, 319, 319]}, "dispersion_cm-1": {"(ζ, 0, 0)": {"ζ = 0": [0, 0, 0, 49, 64, 66, 69, 70, 76, 77, 81, 86, 86, 86, 87, 94, 96, 100, 100, 101, 105, 106, 110, 118, 162, 166, 189, 191, 191, 192, 192, 193, 194, 194, 240, 244, 254, 255, 260, 260, 261, 261, 264, 266, 305, 315, 335, 342], "ζ = 1/4*": [30, 40, 55, 59, 64, 66, 72, 74, 74, 75, 82, 82, 84, 90, 92, 95, 98, 99, 102, 105, 106, 113, 113, 117, 161, 165, 188, 189, 189, 192, 192, 192, 193, 194, 240, 244, 252, 254, 258, 260, 260, 261, 262, 264, 304, 313, 335, 340], "ζ = 1/2": [45, 61, 62, 64, 67, 67, 69, 72, 81, 81, 85, 85, 88, 90, 93, 94, 96, 101, 104, 106, 112, 114, 116, 121, 160, 163, 184, 187, 189, 192, 192, 192, 193, 195, 240, 244, 248, 253, 257, 258, 260, 261, 261, 262, 303, 310, 335, 339]}, "(0, ζ, 0)": {"ζ = 0": [0, 0, 0, 49, 64, 66, 69, 70, 76, 77, 81, 86, 86, 86, 87, 94, 96, 100, 100, 101, 105, 106, 110, 118, 162, 166, 189, 191, 191, 192, 192, 193, 194, 194, 240, 244, 254, 255, 260, 260, 261, 261, 264, 266, 305, 315, 335, 342], "ζ = 1/4*": [19, 21, 32, 46, 56, 66, 70, 70, 73, 77, 80, 84, 85, 88, 92, 92, 96, 99, 100, 101, 105, 105, 109, 114, 162, 165, 189, 191, 191, 192, 192, 193, 193, 194, 241, 244, 254, 254, 260, 260, 260, 261, 264, 266, 306, 313, 337, 341], "ζ = 1/2": [35, 35, 40, 40, 59, 59, 69, 69, 70, 70, 85, 85, 88, 88, 89, 89, 98, 98, 103, 103, 106, 106, 107, 107, 164, 164, 191, 191, 191, 191, 192, 192, 194, 194, 242, 242, 254, 254, 260, 260, 260, 260, 266, 266, 309, 309, 340, 340]}, "(0, 0, ζ)": {"ζ = 0": [0, 0, 0, 49, 64, 66, 69, 70, 76, 77, 81, 86, 86, 86, 87, 94, 96, 100, 100, 101, 105, 106, 110, 118, 162, 166, 189, 191, 191, 192, 192, 193, 194, 194, 240, 244, 254, 255, 260, 260, 261, 261, 264, 266, 305, 315, 335, 342], "ζ = 1/4*": [32, 37, 59, 61, 64, 68, 70, 70, 72, 77, 82, 88, 88, 90, 92, 94, 95, 97, 97, 104, 105, 110, 112, 117, 183, 185, 189, 191, 191, 192, 193, 196, 197, 197, 237, 241, 253, 254, 258, 258, 261, 263, 263, 266, 309, 316, 330, 335], "ζ = 1/2": [59, 59, 61, 61, 66, 66, 68, 68, 83, 83, 86, 86, 87, 87, 95, 95, 98, 98, 105, 105, 106, 106, 115, 115, 189, 189, 194, 194, 196, 196, 197, 197, 220, 220, 221, 221, 254, 254, 254, 254, 262, 262, 267, 267, 320, 320, 320, 320]}}, "density_of_states": {"bin_width_cm-1": 20, "percent_of_modes": [0, 1, 4, 14, 18, 13, 0, 0, 2, 18, 1, 2, 10, 8, 0, 4, 4, 0]}, "mean_frequency_cm-1": 162, "mean_frequency_by_element_cm-1": {"Tb": 90, "Al": 234}, "debye_temperature_of_the_mean_frequency_K": 311, "widest_gap_cm-1": 39, "branch_groups": [{"branches": 24, "range_cm-1": [0, 121], "kinetic_energy_percent": {"Tb": 96}}, {"branches": 20, "range_cm-1": [160, 267], "kinetic_energy_percent": {"Al": 96}}, {"branches": 4, "range_cm-1": [303, 342], "kinetic_energy_percent": {"Al": 99}}], "zero_point_energy_meV_per_atom": 30.2, "vibrational_free_energy_meV_per_atom": {"50 K": 29, "100 K": 25, "200 K": 4, "298 K": -28, "600 K": -169, "1000 K": -415}, "vibrational_entropy_J_per_K_mol_atoms": {"50 K": 4.6, "100 K": 13.2, "200 K": 26.6, "298 K": 35.7, "600 K": 52.5, "1000 K": 65.1}, "isochoric_heat_capacity_J_per_K_mol_atoms": {"50 K": 8.6, "100 K": 16.2, "200 K": 21.8, "298 K": 23.4, "600 K": 24.5, "1000 K": 24.8}, "isochoric_specific_heat_at_298_K_J_per_g_K": 0.252, "mean_on_site_force_constant_N_per_m": {"Tb": 85, "Al": 92}, "rms_displacement_along_one_axis_at_298_K_Å": {"Tb": 0.088, "Al": 0.088}, "rms_displacement_along_one_axis_at_0_K_Å": {"Tb": 0.036, "Al": 0.054}, "rms_displacement_by_axis_at_298_K_Å": {"Tb": {"a": 0.085, "b": 0.087, "c": 0.091}, "Al": {"a": 0.089, "b": 0.087, "c": 0.089}}}, "structure": {"cell": {"a": 5.833, "b": 11.441, "c": 5.619}, "sites": [["Tb", "4d", 0.0955, 0.1665, 0.25], ["Tb", "4d", 0.3354, 0.4857, 0.25], ["Al", "4c", 0.5665, 0.25, 0], ["Al", "4d", 0.165, 0.9003, 0.25]], "relaxed_in": "r²SCAN", "starting_structure": "a calculated one from the Materials Project"}, "ground_state": {"method": "r²SCAN", "program": "our DFT code", "energy_above_hull_meV_per_atom": 0, "magnetic_order_without_4f_moments": "none"}, "notes_on_the_results": {"notes": ["The zone's boundary is listed only where a wave doubles the cell. The softest mode there has 88% of its kinetic energy on Tb and 12% on Al, and moves the atoms mostly along c. Tb moves furthest.", "The remaining notes are on the crystal's structure and ground state.", "Learned potentials relaxed some other structures of this formula and put them higher, and DFT didn't calculate them, so one may still be lower."]}, "run_times": {"this_property": ["Our DFT code, r²SCAN single point, 65 runs: from 21 s (16 atoms, 288 k-points) to 9.6 min (32 atoms, 144 k-points) on 16 vCPUs, summing to 3.5 h.", "phonopy, phonon spectrum and thermal properties from given force constants (16 atoms): 1 s on 4 vCPUs (Intel Xeon).", "phonopy, phonon density of states from given force constants (16 atoms): 1 s on 4 vCPUs (Intel Xeon).", "phonopy, phonon dispersion from given force constants (16 atoms): 1 s on 4 vCPUs (Intel Xeon).", "Together these used 56 vCPU-hours."]}}